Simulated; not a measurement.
{"formula": "FePtCl6", "space_group": "C2/c", "property": "altermagnetism and spin splitting", "method": {"name": "r²SCAN+U+rVV10 (U = 2.5 eV on Fe)", "program": "dft", "known_error": "Its classing of a given order agreed with a second analysis for all 137 antiferromagnets in our tests, so it is as sure as the calculated order and structure."}, "notes": ["These values belong to the calculated collinear order, which may well not be the real one, and another order would have others.", "In the calculated order, spins are opposed in all of the Fe–Fe pairs at 5.67 Å and in none at 6.10 Å. The real crystal's pattern can be another.", "The values leave out spin–orbit coupling.", "The remaining notes are on the crystal's structure and ground state.", "In our tests on five chlorides and bromides, the gap in r²SCAN with a U was up to 1.5 eV too narrow.", "r²SCAN+U+rVV10 can choose the wrong magnetic order, or give one to a crystal that really has none."], "values": {"is_altermagnet": false, "largest_spin_moment_within_a_sphere_μB": 3.61}, "structure": {"cell": {"a": 6.1, "b": 10.672, "c": 11.333, "beta": 90.06}, "sites": [["Fe", "4e", 0, 0.0032, 0.25], ["Pt", "4e", 0, 0.3337, 0.25], ["Cl", "8f", 0.1489, 0.177, 0.1317], ["Cl", "8f", 0.1637, 0.4867, 0.1313], ["Cl", "8f", 0.1889, 0.1621, 0.6302]], "relaxed_in": "r²SCAN+U+rVV10 (U = 2.5 eV on Fe)", "starting_structure": "a calculated one from the Open Quantum Materials Database"}, "ground_state": {"method": "r²SCAN+U+rVV10", "program": "dft", "energy_above_hull_meV_per_atom": 0, "magnetic_order": "antiferromagnetic"}, "notes_on_the_results": {"notes": ["It isn't an altermagnet, since an inversion takes one spin's atoms to the other's, which makes the two spins' bands the same at every k-point. None of the orders that were searched is one."]}}